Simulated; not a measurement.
{"formula": "K3Na4Si3(BF4)F18", "space_group": "Imm2", "property": "orbital make-up of the electronic states", "method": {"name": "r²SCAN, with Löwdin's projections of the states", "program": "our DFT code", "known_error": "In our tests on 61 crystals, our DFT code and VASP agreed within 0.05 eV on a centre and 1 point on a share nine times in ten, but another choice of orbitals often changes a share by 10 to 60% of itself, and typically moves a centre by 0.1 eV, or by 0.3 for an early metal's d and 0.7 for a metal's p."}, "notes": ["Our DFT code projects the states on free atoms' orbitals, made orthogonal by Löwdin's method, and our own script averages over energy, so counts and shares are approximate.", "A shell's centre is the mean energy of the middle 80% of its filled states, over all its element's atoms, and its marks are the means around their 10% and 90% points. Its count includes its share of the bonds, so a formally empty shell has one too.", "What a shell has below the lowest energy that is counted, as in the 2s bands of N, O and F, is left out, so its count can be short.", "Energies are from the valence-band top, and states are counted down to −12 eV, or −17 for K 3p. A shell may have gaps between its marks, so its centre is a mean and needn't be a level. Weight in a distant band can pull a mark far out, and the centre too.", "The shares of the highest filled and the lowest empty state are means over any states that are degenerate with them. Those within 0.3 eV can differ, since a flatter band nearby can outweigh that state.", "The remaining notes are on the crystal's structure and ground state.", "The gap of a halide in r²SCAN is typically 25 to 35% too narrow, by our tests."], "caution": "Some of these results are doubtful; see the notes after them.", "values": {"filled_shells": {"K 3p": {"electrons_per_atom": 6.0, "centre_eV": -9.21, "lower_mark_eV": -9.3, "upper_mark_eV": -9.0}, "Si 3p": {"electrons_per_atom": 0.6, "centre_eV": -3.99, "lower_mark_eV": -4.2, "upper_mark_eV": -3.2}, "B 2p": {"electrons_per_atom": 0.8, "centre_eV": -4.72, "lower_mark_eV": -4.8, "upper_mark_eV": -4.1}, "F 2p": {"electrons_per_atom": 5.7, "centre_eV": -1.95, "lower_mark_eV": -4.6, "upper_mark_eV": -0.4}}, "shares_within_0.3_eV_of_the_valence_band_top_percent": {"F 2p": 100}, "shares_within_0.3_eV_of_the_conduction_band_bottom_percent": {"F 2p": 2, "the rest": 98}, "shares_of_the_highest_filled_state_percent": {"F 2p": 100}, "shares_of_the_lowest_empty_state_percent": {"F 2p": 1, "the rest": 99}}, "structure": {"cell": {"a": 5.515, "b": 17.056, "c": 9.086}, "sites": [["K", "2a", 0, 0, 0], ["K", "4d", 0, 0.3739, 0.161], ["Na", "4d", 0, 0.1423, 0.3403], ["Na", "4d", 0, 0.33, 0.5934], ["Si", "2b", 0, 0.5, 0.7377], ["Si", "4d", 0, 0.2133, 0.9262], ["B", "2a", 0, 0, 0.6304], ["F", "2b", 0, 0.5, 0.5505], ["F", "2b", 0, 0.5, 0.9209], ["F", "4c", 0.2077, 0, 0.7201], ["F", "4d", 0, 0.0678, 0.5442], ["F", "4d", 0, 0.2026, 0.1137], ["F", "4d", 0, 0.2252, 0.743], ["F", "8e", 0.2164, 0.4289, 0.7318], ["F", "8e", 0.2181, 0.2827, 0.9456], ["F", "8e", 0.2181, 0.1436, 0.9137]], "relaxed_in": "r²SCAN", "starting_structure": "a measured one from the Crystallography Open Database"}, "ground_state": {"method": "r²SCAN", "program": "our DFT code", "energy_above_hull_meV_per_atom": 0, "magnetic_order": "none"}, "notes_on_the_results": {"notes": ["The highest energy at which K 3p holds most of the states is −8.91 eV, and the next band begins 2.50 eV above that.", "The rest of the states lies in shells that aren't named, such as most elements' outer s, or in no orbital, as between the atoms. At the conduction-band bottom it is so large that the named shells are a poor description. Most metals' empty p shells aren't projected on, so their neighbours' counts and shares take in part of that weight."]}, "run_times": {"this_property": ["Our DFT code, r²SCAN single point with density of states (33 atoms, 5×5×5 k-mesh, 11×11×11 k-mesh for the density of states): 2.8 min on 16 vCPUs (AMD EPYC)."]}}